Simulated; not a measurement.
{"formula": "KYbO2", "space_group": "P6_3/mmc", "property": "Bader charges", "method": {"name": "r²SCAN, with Bader's analysis of the density", "program": "our DFT code", "known_error": "In our tests on over 100 crystals, our DFT code's and VASP's mean charges of an element differed by 0.01 e in the median, and by about 0.3 e at most, in perchlorates, where our DFT code's match a calculation with all the electrons."}, "notes": ["A Bader charge is not an oxidation state: in a salt it's usually smaller, and in an alloy it also counts how the atoms share the space.", "Our own script averages the atoms' charges, and gives any maximum of the density on a bond between two like atoms of a non-metal or metalloid to those atoms.", "The values leave out spin–orbit coupling.", "The remaining notes are on the crystal's structure and ground state.", "r²SCAN binds trivalent Yb too weakly, by about 0.6 eV for each Yb atom beyond its usual error, and divalent YbCl₂ by 0.4, in our tests against measurement. It also puts Yb's filled 4f levels too high, which narrows the gap of a compound of divalent Yb or closes it.", "Beside the open 4f shell of trivalent Ce, Eu or Yb, the gap in r²SCAN usually opens at the 4f levels, and was 4 to 8 times too narrow in our tests on five oxides.", "With spin–orbit coupling a gap in r²SCAN is usually too narrow, so it needn't be nearer the real one than the gap without.", "r²SCAN can choose the wrong magnetic order, or give one to a crystal that really has none."], "caution": "The crystal's structure or ground state is in some doubt; see the notes after the results.", "values": {"mean_charges_e": {"K": 0.81, "Yb": 2.07, "O": -1.44}, "mean_basin_volumes_Å3": {"K": 18.1, "Yb": 12.5, "O": 15.4}}, "structure": {"cell": {"a": 3.394, "c": 12.323}, "sites": [["K", "2c", "1/3", "2/3", 0.25], ["Yb", "2a", 0, 0, 0], ["O", "4f", "1/3", "2/3", 0.5918]], "relaxed_in": "r²SCAN", "starting_structure": "a guess, made by putting other elements into another crystal's structure, and relaxing or resizing it with learned potentials"}, "ground_state": {"method": "r²SCAN", "program": "our DFT code", "energy_above_hull_meV_per_atom": 0, "magnetic_order": "ferromagnetic", "kind_of_order_is_decided_in_this_method": false}, "notes_on_the_results": {"notes": ["The remaining notes are on the crystal's structure and ground state.", "The magnetic order is undecided, since the lowest states are too close to rank with confidence."]}, "run_times": {"this_property": ["Our DFT code, r²SCAN single point with Bader charges (8 atoms, 363 k-points, spin-polarised): 38 s on 4 vCPUs (Intel Xeon)."]}}